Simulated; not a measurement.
{"formula": "YTi2Al4", "space_group": "I4/mmm", "property": "magnetic ground state among collinear orders", "method": {"name": "r²SCAN", "program": "dft", "known_error": "On metals with no moment on V to Ni or in an f shell in our tests, it told rightly whether a magnet has a net moment or is an antiferromagnet in 4 of 7, gave moments to 7 of 18 that have no magnetic order, and made weak magnets' moments several times too large. Its competing phases and elements may have used any of our builds. Put on one zero, their energies agreed within 0.13 meV per atom in nine of ten, but about one magnetic run in fifty ended in another state."}, "notes": ["The moments are spins alone, and a site's is that within a sphere whose radius is about 0.4 of its atom's shortest bond.", "r²SCAN can give a metal moments that are too large, or that the real one lacks, and can choose the wrong order."], "caution": "Some of these results are doubtful; see the notes after them.", "values": {"magnetic_order": "antiferromagnetic", "kind_of_order_is_decided_in_this_method": true, "net_moment_μB_per_formula_unit": 0.0, "site_moments_μB": {"Ti": [0.67, -0.67]}, "list_of_orders": [{"order": "the ground state's order (spins opposed in none of the Ti–Ti pairs at 2.73 Å and all at 4.85 Å)", "energy_meV_per_magnetic_atom": -10.0}, {"order": "spins opposed in none of the Ti–Ti pairs at 2.73 Å and 3/4 at 4.85 Å", "energy_meV_per_magnetic_atom": -6.4}, {"order": "spins opposed in none of the Ti–Ti pairs at 2.73 Å and half at 4.85 Å", "energy_meV_per_magnetic_atom": -1.9}, {"order": "parallel spins", "energy_meV_per_magnetic_atom": 0}]}, "structure": {"cell": {"a": 6.859, "c": 5.471}, "sites": [["Y", "2a", 0, 0, 0], ["Ti", "4d", 0, 0.5, 0.25], ["Al", "8h", 0.3051, 0.3051, 0]], "relaxed_in": "r²SCAN", "starting_structure": "a calculated one, made by putting other elements into a structure from the Materials Project or the Crystallography Open Database and relaxing it with the learned potential PET-OMat"}, "ground_state": {"method": "r²SCAN", "program": "dft", "energy_above_hull_meV_per_atom": 26}, "notes_on_the_results": {"notes": ["By their coarse meshes of k-points, the list's energies can be several meV off.", "Spins are parallel out to 2.74 Å, and opposed in all of the Ti–Ti pairs at 4.85 Å and in none at 5.47 Å. The spins form alternating (100) layers, 3.4 Å apart.", "This is the lowest state found from 12 collinear starts. The list's distances and energies, per Ti, are from rougher runs with fewer k-points, on the structure relaxed from parallel spins. With the two compared states relaxed and with the full k-points, this state lies 12.3 meV per Ti below parallel spins. The list leaves out further states, from +21 up."]}}